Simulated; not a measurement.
{"formula": "Sr2Bi2O7", "space_group": "Imma", "property": "dielectric response", "method": {"name": "r²SCAN perturbation theory, at 0 K", "program": "dft", "known_error": "In our tests of r²SCAN on salts of Pb or Bi, without spin–orbit coupling, the static permittivity was typically 17% from the measured one and up to 68% (12 crystals), and no electronic permittivity under 10 was compared with a measurement."}, "notes": ["The indices and the reflectance, at normal incidence, hold well below the gap and above the vibrations, and the polarisability is by Clausius and Mossotti's relation. A single permittivity is a mean over directions, and the single index and the reflectance follow from the mean electronic permittivity. The principal indices are listed lowest first, and the birefringence is their spread.", "Tensors have x along a and y in the plane of a and b, and a Born tensor is that of the atom at its site's listed position, with a row for each direction of the field. An element's sites are numbered in the structure's order.", "The listed frequencies are harmonic, at Γ and transverse, with each degenerate set given once. Stability away from Γ wasn't calculated."], "caution": "Some of these results are doubtful; see the notes after them.", "values": {"static_permittivity": 18.6, "electronic_permittivity": 4.89, "ionic_permittivity": 13.7, "refractive_index": 2.21, "principal_refractive_indices": [2.162, 2.234, 2.239], "birefringence": 0.076, "reflectance_below_the_gap": 0.142, "electronic_polarisability_Å3_per_formula_unit": 22.5, "static_permittivity_tensor": [[14.6, 0, 0], [0, 24.2, 0], [0, 0, 17.0]], "electronic_permittivity_tensor": [[5.01, 0, 0], [0, 4.99, 0], [0, 0, 4.68]], "born_charges_e": [{"site": "Sr1", "mean": 2.62, "tensor": [[2.69, 0, 0], [0, 2.14, -0.21], [0, 0.04, 3.04]]}, {"site": "Sr2", "mean": 2.6, "tensor": [[2.45, 0, -0.38], [0, 2.68, 0], [-0.88, 0, 2.67]]}, {"site": "Bi1", "mean": 4.95, "tensor": [[5.36, 0, 0], [0, 5.47, 0.38], [0, 1.24, 4.02]]}, {"site": "Bi2", "mean": 5.22, "tensor": [[5.67, 0, 0.47], [0, 5.15, 0], [0.01, 0, 4.84]]}, {"site": "O1", "mean": -2.33, "tensor": [[-3.72, 0, 0], [0, -1.6, 0], [0, 0, -1.67]]}, {"site": "O2", "mean": -2.1, "tensor": [[-1.79, 0, 0], [0, -1.96, 0.22], [0, 0.22, -2.54]]}, {"site": "O3", "mean": -2.22, "tensor": [[-2.22, -0.63, -0.29], [-0.68, -2.48, -0.76], [-0.28, -0.76, -1.95]]}], "infrared_active_frequencies_cm-1": [58, 58, 68, 82, 88, 93, 108, 108, 111, 126, 132, 139, 144, 161, 173, 181, 208, 212, 233, 265, 271, 291, 318, 322, 348, 351, 364, 387, 526, 547, 565, 567, 587, 642], "permittivity_that_each_adds": [2.35, 0.62, 0.0, 0.01, 0.07, 0.0, 0.73, 0.0, 1.43, 0.0, 0.08, 0.61, 0.39, 0.4, 1.5, 0.07, 0.03, 0.01, 1.46, 0.29, 0.62, 0.1, 0.32, 0.2, 0.96, 0.02, 0.04, 0.33, 0.11, 0.34, 0.31, 0.27, 0.03, 0.0], "other_optical_frequencies_cm-1": [84, 90, 125, 139, 160, 166, 176, 233, 241, 265, 281, 286, 293, 320, 323, 346, 349, 385, 398, 405, 407, 490, 495, 516, 562, 603, 661, 675, 681], "highest_polar_longitudinal_frequency_cm-1": 645}, "structure": {"cell": {"a": 7.813, "b": 10.811, "c": 7.893}, "sites": [["Sr", "4a", 0, 0, 0], ["Sr", "4c", 0.25, 0.25, 0.25], ["Bi", "4b", 0, 0, 0.5], ["Bi", "4d", 0.25, 0.25, 0.75], ["O", "4e", 0, 0.25, 0.8527], ["O", "8h", 0, 0.0948, 0.2746], ["O", "16j", 0.2114, 0.1186, 0.5599]], "relaxed_in": "r²SCAN", "starting_structure": "a guess, made by putting other elements into another crystal's structure, and relaxing or resizing it with learned potentials"}, "ground_state": {"method": "r²SCAN", "program": "dft", "energy_above_hull_meV_per_atom": 0, "magnetic_order": "none"}, "notes_on_the_results": {"notes": ["Of the 13.7 that the ions add to the mean permittivity, 2.35 comes from the vibration at 58 cm⁻¹ (kinetic energy 75% Sr and 16% O), 1.50 from that at 173 cm⁻¹ (64% Sr and 30% O) and 1.46 from that at 233 cm⁻¹ (84% O). The polar vibrations' mean frequency, weighted by what each adds and taken over inverse squares, is 104 cm⁻¹.", "The lowest optical vibration's kinetic energy is 75% Sr and 16% O, and the highest one's 100% O.", "With so narrow a gap the electronic permittivity can be far off.", "The structure's symmetry forbids piezoelectricity.", "The remaining notes are on the crystal's structure and ground state.", "At its size, the gap in r²SCAN is typically 20 to 40% too narrow, by our tests, and can be under half the real one."]}, "run_times": {"this_property": ["r²SCAN DFPT Γ-point phonons, permittivity and Born charges with their ground state (22 atoms, 4×4×4 k-mesh, 6×6×6 k-mesh for the field's response in a reduced basis): 18 min on 16 vCPUs (AMD EPYC)."]}}